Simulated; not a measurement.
{"formula": "Li8CoO5F", "space_group": "P1", "property": "magnetic ground state among collinear orders", "method": {"name": "r²SCAN+U (U = 2.3 eV on Co)", "program": "dft", "known_error": "On oxides and halides with a U in our tests, it told rightly whether a magnet has a net moment or is an antiferromagnet in 158 of 184, missed measured ordered moments by 0.3 μB on average, and gave an order to 10 of 11 that really have none. Its competing phases and elements may have used any of our builds. Put on one zero, their energies agreed within 0.13 meV per atom in nine of ten, but about one magnetic run in fifty ended in another state."}, "notes": ["The moments are spins alone, and a site's is that within a sphere whose radius is about 0.4 of its atom's shortest bond.", "A label such as Co1 counts that element's sites, in the structure's order.", "In our tests on oxides, the gap in r²SCAN with a U missed measured ones by 0.5 eV on average, and was about as often too wide as too narrow."], "caution": "Some of these results are doubtful; see the notes after them.", "values": {"magnetic_order": "ferrimagnetic", "kind_of_order_is_decided_in_this_method": true, "net_moment_μB_per_formula_unit": 0.0, "site_moments_μB": {"Co1": 2.78, "Co2": -2.78, "O1": -0.19, "O2": 0.19, "O5": 0.24, "O6": -0.19, "O7": -0.24, "O8": 0.14, "O9": -0.14, "O10": 0.2}, "list_of_orders": [{"order": "the ground state's order (spins opposed in all of the Co1–Co2 pairs at 5.37 Å, none of the Co1–Co1 pairs at 5.48 Å and none at 5.51 Å)", "energy_meV_per_magnetic_atom": -3.8}, {"order": "spins opposed in all of the Co1–Co2 pairs at 5.37 Å, none of the Co1–Co1 pairs at 5.48 Å and all at 5.51 Å", "energy_meV_per_magnetic_atom": -2.7}, {"order": "spins opposed in all of the Co1–Co2 pairs at 5.37 Å, all of the Co1–Co1 pairs at 5.48 Å and half at 5.51 Å", "energy_meV_per_magnetic_atom": -1.9}, {"order": "parallel spins", "energy_meV_per_magnetic_atom": 0}]}, "structure": {"cell": {"a": 5.482, "b": 5.512, "c": 10.735, "alpha": 89.65, "beta": 90.09, "gamma": 60.19}, "sites": [["Li", "1a", 0, 0, 0], ["Li", "1a", 0.004, 0.6732, 0.1513], ["Li", "1a", 0.27, 0.0643, 0.1529], ["Li", "1a", 0.3025, 0.3535, 0.6524], ["Li", "1a", 0.3181, 0.7073, 0.8108], ["Li", "1a", 0.3228, 0.707, 0.2946], ["Li", "1a", 0.3428, 0.3955, 0.0014], ["Li", "1a", 0.3633, 0.0185, 0.501], ["Li", "1a", 0.599, 0.7462, 0.0031], ["Li", "1a", 0.6251, 0.3608, 0.5003], ["Li", "1a", 0.647, 0.0444, 0.3107], ["Li", "1a", 0.6557, 0.0454, 0.7946], ["Li", "1a", 0.6682, 0.398, 0.1516], ["Li", "1a", 0.6904, 0.6953, 0.6511], ["Li", "1a", 0.9649, 0.0884, 0.6523], ["Li", "1a", 0.9706, 0.7618, 0.5032], ["Co", "1a", 0.9782, 0.3843, 0.8661], ["Co", "1a", 0.9855, 0.3839, 0.3661], ["O", "1a", 0.3047, 0.0509, 0.3276], ["O", "1a", 0.3135, 0.3725, 0.8275], ["O", "1a", 0.3147, 0.7121, 0.0913], ["O", "1a", 0.6536, 0.0453, 0.5913], ["O", "1a", 0.6601, 0.7036, 0.8286], ["O", "1a", 0.6644, 0.369, 0.3263], ["O", "1a", 0.983, 0.7039, 0.3286], ["O", "1a", 0.9799, 0.3813, 0.052], ["O", "1a", 0.9849, 0.3827, 0.552], ["O", "1a", 0.995, 0.0506, 0.8265], ["F", "1a", 0.321, 0.7127, 0.5857], ["F", "1a", 0.6496, 0.0436, 0.0857]], "relaxed_in": "r²SCAN+U (U = 2.3 eV on Co)", "starting_structure": "a calculated one from the Materials Project"}, "ground_state": {"method": "r²SCAN+U", "program": "dft", "energy_above_hull_meV_per_atom": 53}, "notes_on_the_results": {"notes": ["By their coarse meshes of k-points, the list's energies can be several meV off.", "Its opposed Co moments are equal, as in an antiferromagnet, and it counts as ferrimagnetic only because no symmetry relates their sites. Spins are opposed in all of the Co1–Co2 pairs at 5.37 Å and in none of the Co1–Co1 pairs at 5.48 Å.", "This is the lowest state found from 17 collinear starts. The list's distances and energies, per Co, are from rougher runs with fewer k-points, on the structure relaxed from parallel spins. With the two compared states relaxed and with the full k-points, this state lies 3.9 meV per Co below parallel spins. The list leaves out further states, from −1.9 up.", "The electrons with a U may settle in several states, and this is the lowest that a search found in this cell."]}}